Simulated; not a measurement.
{"formula": "SrBi2O6", "space_group": "P-31m", "property": "the gap, split-off energies, and Rashba and valley splittings of an insulator", "method": {"name": "a study of the band edges with spin–orbit coupling, starting from the crystal as relaxed in r²SCAN", "program": "dft", "settings": {"functional": "r2SCAN"}, "run_in": "r²SCAN with spin–orbit coupling", "as_run": ["The DFT code calculated the crystal again in r²SCAN with spin–orbit coupling, self-consistently and with no atom moved."], "in_general": "The DFT code finds the band edges self-consistently with spin–orbit coupling, on the ground state's structure. A Rashba or other linear coefficient is half the slope at which the spins' branches part, from where time reversal joins them. In r²SCAN, split-off energies lie typically 5% under the measurements in Carrier and Wei (arXiv:cond-mat/0403409). One giant Rashba splitting matches Sakano's photoemission (arXiv:1205.3005). The gaps are too narrow. The DFT code gives the levels and spins. Our own scripts take their differences and slopes, and take the crystal field out of a split-off energy by Hopfield's model."}, "notes": ["The DFT code calculated the crystal again in r²SCAN with spin–orbit coupling, self-consistently and with no atom moved.", "The crystal has an inversion, which with time reversal keeps every level twofold, so no band's spins are split."], "values": {"band_gap_with_spin–orbit_coupling_in_r²SCAN_in_eV": 1.81, "split-off_energy_of_the_valence_edge_in_r²SCAN_in_eV": null, "spin_splitting_at_the_valence_edge_in_r²SCAN_in_meV": 0, "linear_coefficient_of_the_valence_edge's_spin_splitting_in_r²SCAN_in_eV_Å": 0, "share_of_Rashba's_pattern_in_the_valence_edge's_spins_in_r²SCAN_in_%": 0, "share_of_the_valence_edge's_spins_on_one_axis_in_r²SCAN_in_%": null, "overall_share_of_the_valence_edge's_spins_on_one_axis_in_r²SCAN_in_%": null, "split-off_energy_of_the_conduction_edge_in_r²SCAN_in_eV": null, "spin_splitting_at_the_conduction_edge_in_r²SCAN_in_meV": 0, "linear_coefficient_of_the_conduction_edge's_spin_splitting_in_r²SCAN_in_eV_Å": 0, "share_of_Rashba's_pattern_in_the_conduction_edge's_spins_in_r²SCAN_in_%": 0, "share_of_the_conduction_edge's_spins_on_one_axis_in_r²SCAN_in_%": null, "overall_share_of_the_conduction_edge's_spins_on_one_axis_in_r²SCAN_in_%": null, "valley_splitting_of_the_valence_edge_in_r²SCAN_in_meV": 0}, "structure": {"cell": {"a": 5.571, "c": 5.369}, "sites": [["Sr", "1a", 0, 0, 0], ["Bi", "2d", "1/3", "2/3", 0.5], ["O", "6k", 0.3706, 0, 0.2831]], "relaxed_in": "r²SCAN", "starting_structure": "a measured one from the Crystallography Open Database"}, "notes_on_the_results": {"notes": ["Band gap with the coupling: 1.81 eV, indirect, from a point near k = (0.33, 0.33, 0.25) to Γ, against 1.77 eV without it. Here k is in the reciprocal axes of the conventional cell.", "Without the coupling, neither edge is a threefold level that lies clear of the other bands, so no split-off energy is given."]}, "run_times": {"this_calculation": ["r²SCAN+SOC single point with band energies (9 atoms, 80 k-points, with a search for the band edges over many further k-points): 25 s on 16 vCPUs (Intel Xeon)."]}}